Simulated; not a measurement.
{"material": "amorphous SiO₂/largely crystalline HfO₂ with an oxide layer of 75% Tb and 25% Y", "family": "dipole layers between amorphous silica and largely crystalline hafnia", "design": {"dopant": "Tb", "codopant": "Y", "share": 25}, "added_cations_1e14_per_cm2": {"Tb": 5.44, "Y": 1.81}, "method": "Learned potentials made this structure. NEP89 quenched the two films, and PET-MAD relaxed them, and then, with every mass set to 25 u, melted the middle of the stack at 5000 K, held it at 3200 K for 4.5 ps, cooled it to 1400 K in 9 ps and then to 100 K, and relaxed it. r²SCAN in our DFT code at 500 eV (PAW, Γ point, dipole correction) then relaxed it for up to 12 steps, towards 0.12 eV/Å. Atoms tagged 0 stayed where the potentials put them, and those tagged 2 moved as one body. The undoped stacks' and crystalline oxides' values were calculated beforehand in our DFT code, with the same PAW files. A threshold shift is the vacuum step of a blank, which is the same stack with a layer of HfO₂, less this stack's. The learned potential is poor for open 4f shells, so it melted Y in place of Tb, and only the DFT relaxation tells the two apart. There Tb is trivalent, with its 4f electrons held in the core, so their levels are left out of the gap.", "check_against_measurements": "This method missed its check: for six elements, differences between mean shifts were 0.32 V off, where 0.25 was allowed and predicting no change gives 0.44. That supports a large change's direction, and not its size. The other quantities are unchecked. No measured shift was compared for Tb. Measured with Y alone, in other stacks: −0.14 V for 0.1 nm of its oxide, and −0.22 V for 0.7 nm (Zheng et al., IEEE Transactions on Electron Devices, 2022).", "limits": "There is no silicon channel, gate metal or fixed charge, and the layer was put at the interface by hand. The potentials have no explicit long-range electrostatics. PET-MAD's energies favour large dipoles more than r²SCAN's do, so it probably exaggerates differences between layers. The slab's free faces can set its gap. The melt's height is fixed by an assumed volume for each oxide, which the added thickness mostly repeats.", "note": "This is one small glass. Its step scatters from glass to glass by 0.6 to 1.2 V, depending on the layer, so only the mean of many is a prediction. A state's shares are as our DFT code divides it among the atoms, and another division would give other shares.", "caution": "Some of these results are doubtful; see the notes after them.", "zero_of_the_shifts": "The blank only adds HfO₂ to HfO₂, which should shift nothing, yet its vacuum step lies 0.26 ± 0.05 V from that of the stack with no layer, for an unknown cause. So the zero of these shifts is unsure by about that much, and those from the blank were mostly more negative than the measured ones.", "threshold_shift_of_all_cells_V": {"mean": -0.45, "standard_error": 0.07, "cells": 126, "mean_from_the_stack_with_no_layer": -0.193}, "r2SCAN": {"vacuum_step_hafnia_less_silica_eV": -1.462, "slab_gap_eV": 4.072, "highest_filled_state_shares": {"Si": 0.01, "O": 0.94, "Hf": 0.01, "Y": 0.03, "Tb": 0.02}, "lowest_empty_state_shares": {"Si": 0.0, "O": 0.4, "Hf": 0.6, "Y": 0.0, "Tb": 0.0}, "threshold_shift_V": -0.404, "largest_force_left_eV_per_angstrom": 0.102, "dopants": {"Tb": {"effective_coordination_number": 4.94, "oxygen_bond_angstrom": 2.249, "share_of_its_oxygens_on_Si": 0.46, "share_of_its_oxygens_on_Hf": 0.46}, "Y": {"effective_coordination_number": 4.69, "oxygen_bond_angstrom": 2.203, "share_of_its_oxygens_on_Si": 0.56, "share_of_its_oxygens_on_Hf": 0.22}}, "Si_O_Si_bridges": 40, "oxygens_on_one_Si": 15, "O_O_bonds": 0}, "structure_from_the_learned_potentials": {"cell_angstrom": [10.5, 10.5, 29.0], "elements": "Si O O O O Si O Si O O O O O O O O Si O O O O Si Si O Si Si Si Si O O O O O O O O O Si O O O Si Si O O O Si O Si Si Si Si O O Si O O O O O O O Si Si O O Si Si O Si O O O O O O O Hf O O O O O O Hf Hf Hf Hf Hf Hf Hf O O Hf Hf Hf Hf Hf Hf Hf Hf Hf Hf O O O O O Hf O O O Hf O O Hf O O O O O O O O O O O O O Hf O O Hf O O O O O Hf O O O O O Y O Y O O O O O Tb O O O Tb O O O Tb Tb Tb Tb", "tags": "00000110011001011111111110001000100000011011111001110100100101001111111022111212111212111222212111111221221221112122111222122212221122221112211211111111111111111111", "positions_angstrom": [[9.438, 1.567, 7.256], [3.667, 6.087, 7.415], [10.252, 8.343, 5.635], [7.912, 2.169, 7.408], [0.241, 3.894, 8.537], [0.521, 8.336, 13.872], [4.698, 5.364, 11.773], [0.986, 3.529, 7.163], [6.335, 0.138, 7.17], [7.079, 6.085, 11.243], [1.363, 9.811, 13.757], [3.45, 8.221, 8.938], [4.907, 9.695, 5.278], [1.333, 2.397, 10.499], [9.073, 8.654, 8.134], [0.244, 3.363, 12.799], [0.226, 6.603, 11.677], [4.958, 0.084, 11.08], [0.724, 5.144, 10.817], [4.543, 3.818, 13.985], [0.612, 8.03, 15.441], [5.552, 6.466, 10.954], [5.155, 9.372, 12.16], [1.181, 7.194, 12.838], [9.906, 4.815, 9.528], [6.342, 1.71, 7.525], [2.511, 9.424, 8.348], [1.383, 8.343, 5.838], [9.538, 8.684, 13.372], [2.467, 2.821, 7.286], [5.47, 8.047, 7.218], [5.261, 2.635, 6.709], [7.269, 1.191, 11.238], [9.355, 0.16, 6.475], [1.267, 4.969, 6.489], [10.402, 2.577, 6.4], [9.43, 6.233, 8.875], [3.481, 10.419, 5.69], [10.253, 1.352, 8.65], [1.756, 10.367, 9.468], [5.327, 6.407, 9.355], [2.72, 5.62, 6.168], [4.34, 3.902, 12.349], [8.873, 3.967, 10.335], [5.833, 1.794, 9.1], [5.128, 7.938, 11.436], [1.273, 3.586, 11.597], [7.583, 8.795, 5.89], [6.082, 9.27, 6.355], [5.776, 1.463, 10.695], [4.242, 10.044, 16.663], [9.214, 7.755, 9.469], [2.229, 6.995, 5.405], [10.114, 0.584, 11.132], [9.071, 9.065, 6.546], [2.196, 9.582, 5.12], [5.615, 10.044, 15.852], [1.453, 8.596, 7.444], [3.56, 4.339, 5.502], [8.075, 8.357, 10.395], [3.37, 10.364, 7.33], [0.047, 7.719, 10.507], [4.518, 7.212, 8.227], [3.714, 2.834, 6.189], [8.741, 1.691, 13.995], [9.392, 6.032, 12.354], [2.906, 10.116, 14.151], [7.824, 5.712, 12.62], [2.734, 3.85, 12.14], [0.63, 0.988, 9.959], [5.079, 2.712, 11.516], [3.457, 1.497, 5.259], [0.346, 9.816, 21.854], [3.851, 2.042, 22.062], [2.072, 5.902, 19.906], [3.927, 1.06, 17.242], [5.452, 0.707, 19.69], [7.349, 0.57, 23.442], [5.617, 3.394, 20.167], [7.345, 9.816, 21.855], [7.284, 0.939, 18.038], [3.891, 6.259, 18.128], [3.867, 3.415, 18.2], [5.597, 6.977, 23.873], [7.388, 4.783, 19.797], [3.849, 0.569, 23.441], [9.093, 2.153, 18.462], [7.299, 10.042, 19.658], [3.824, 2.598, 15.478], [2.097, 8.408, 22.338], [9.098, 3.161, 22.358], [9.096, 4.535, 23.827], [2.099, 1.72, 23.878], [9.071, 7.331, 18.702], [5.598, 8.407, 22.338], [0.431, 10.07, 19.712], [2.034, 2.309, 18.34], [5.672, 2.306, 18.391], [5.73, 7.223, 18.268], [3.833, 4.869, 19.702], [3.883, 9.945, 19.829], [7.347, 5.827, 23.452], [3.847, 5.827, 23.452], [9.122, 0.647, 19.814], [9.097, 6.976, 23.873], [5.596, 9.781, 23.805], [5.571, 8.655, 20.172], [2.095, 4.535, 23.827], [5.599, 3.159, 22.359], [7.376, 8.621, 18.277], [5.635, 5.901, 19.886], [2.111, 8.698, 20.075], [0.347, 5.826, 23.451], [8.751, 4.408, 15.703], [3.846, 4.567, 21.873], [0.348, 0.57, 23.441], [2.354, 0.748, 19.723], [5.769, 2.737, 16.208], [0.577, 0.816, 18.075], [0.346, 4.568, 21.872], [5.597, 4.535, 23.826], [7.348, 4.569, 21.872], [2.982, 9.599, 15.722], [0.348, 2.045, 22.062], [9.1, 9.78, 23.806], [2.096, 6.976, 23.871], [4.148, 9.004, 17.937], [3.848, 7.29, 22.056], [0.347, 7.29, 22.054], [9.098, 8.406, 22.338], [9.1, 5.961, 20.186], [9.102, 3.411, 20.222], [2.1, 3.159, 22.358], [9.099, 1.719, 23.88], [7.347, 7.29, 22.055], [7.35, 2.045, 22.064], [0.294, 3.392, 18.275], [7.509, 6.104, 18.211], [0.331, 4.81, 19.761], [5.6, 1.719, 23.88], [2.099, 9.782, 23.806], [2.085, 3.402, 20.137], [9.118, 8.686, 20.236], [3.843, 9.815, 21.853], [8.686, 2.634, 12.032], [9.383, 1.675, 16.506], [10.202, 3.121, 15.078], [7.255, 6.54, 13.882], [3.356, 1.169, 14.227], [8.421, 9.649, 15.824], [7.529, 4.194, 13.092], [0.12, 8.783, 18.147], [6.795, 4.857, 15.351], [0.151, 6.156, 18.173], [3.897, 9.316, 13.189], [1.994, 2.847, 16.192], [1.987, 7.313, 18.222], [6.522, 9.502, 13.036], [7.406, 3.418, 18.282], [5.963, 6.872, 16.283], [10.433, 9.987, 16.281], [8.491, 9.803, 11.869], [6.94, 8.368, 14.99], [7.453, 1.081, 15.646]]}, "structure_after_r2SCAN": {"cell_angstrom": [10.5, 10.5, 29.0], "elements": "Si O O O O Si O Si O O O O O O O O Si O O O O Si Si O Si Si Si Si O O O O O O O O O Si O O O Si Si O O O Si O Si Si Si Si O O Si O O O O O O O Si Si O O Si Si O Si O O O O O O O Hf O O O O O O Hf Hf Hf Hf Hf Hf Hf O O Hf Hf Hf Hf Hf Hf Hf Hf Hf Hf O O O O O Hf O O O Hf O O Hf O O O O O O O O O O O O O Hf O O Hf O O O O O Hf O O O O O Y O Y O O O O O Tb O O O Tb O O O Tb Tb Tb Tb", "tags": "00000110011001011111111110001000100000011011111001110100100101001111111022111212111212111222212111111221221221112122111222122212221122221112211211111111111111111111", "positions_angstrom": [[9.438, 1.567, 7.256], [3.667, 6.087, 7.415], [10.252, 8.343, 5.635], [7.912, 2.169, 7.408], [0.241, 3.894, 8.537], [0.681, 8.189, 13.825], [4.836, 5.335, 11.742], [0.986, 3.529, 7.163], [6.335, 0.138, 7.17], [7.196, 6.004, 11.084], [1.476, 9.708, 13.726], [3.45, 8.221, 8.938], [4.907, 9.695, 5.278], [1.431, 2.408, 10.398], [9.073, 8.654, 8.134], [0.365, 3.365, 12.695], [0.325, 6.579, 11.591], [5.048, 0.038, 11.05], [0.803, 5.134, 10.726], [4.638, 3.765, 13.91], [0.845, 7.854, 15.374], [5.667, 6.419, 10.879], [5.286, 9.314, 12.102], [1.322, 7.091, 12.75], [9.922, 4.823, 9.512], [6.342, 1.71, 7.525], [2.511, 9.424, 8.348], [1.383, 8.343, 5.838], [9.689, 8.544, 13.362], [2.467, 2.821, 7.286], [5.47, 8.047, 7.218], [5.261, 2.635, 6.709], [7.356, 1.149, 11.181], [9.355, 0.16, 6.475], [1.267, 4.969, 6.489], [10.402, 2.577, 6.4], [9.43, 6.233, 8.875], [3.481, 10.419, 5.69], [10.253, 1.352, 8.65], [1.783, 10.366, 9.463], [5.352, 6.367, 9.301], [2.72, 5.62, 6.168], [4.438, 3.876, 12.284], [8.9, 3.969, 10.308], [5.848, 1.782, 9.09], [5.292, 7.897, 11.36], [1.381, 3.596, 11.492], [7.583, 8.795, 5.89], [6.082, 9.27, 6.355], [5.854, 1.418, 10.671], [4.448, 9.93, 16.513], [9.267, 7.76, 9.463], [2.229, 6.995, 5.405], [10.214, 0.626, 11.129], [9.071, 9.065, 6.546], [2.196, 9.582, 5.12], [5.82, 9.942, 15.716], [1.453, 8.596, 7.444], [3.56, 4.339, 5.502], [8.174, 8.358, 10.442], [3.37, 10.364, 7.33], [0.146, 7.719, 10.446], [4.518, 7.212, 8.227], [3.714, 2.834, 6.189], [8.966, 1.525, 13.826], [9.488, 5.998, 12.244], [3.04, 10.025, 14.052], [7.924, 5.624, 12.47], [2.84, 3.867, 12.028], [0.688, 1.008, 9.921], [5.159, 2.661, 11.491], [3.457, 1.497, 5.259], [0.606, 9.696, 21.662], [4.11, 1.922, 21.87], [2.323, 5.8, 19.684], [4.126, 0.944, 17.079], [5.687, 0.583, 19.494], [7.609, 0.45, 23.251], [5.87, 3.275, 19.979], [7.605, 9.696, 21.664], [7.543, 0.844, 17.885], [4.16, 6.138, 17.949], [4.106, 3.304, 17.999], [5.857, 6.857, 23.682], [7.643, 4.669, 19.605], [4.108, 0.448, 23.25], [9.346, 2.039, 18.31], [7.544, 9.931, 19.473], [4.009, 2.494, 15.372], [2.357, 8.287, 22.147], [9.358, 3.04, 22.166], [9.356, 4.414, 23.636], [2.359, 1.6, 23.686], [9.322, 7.224, 18.51], [5.858, 8.287, 22.146], [0.672, 9.95, 19.538], [2.26, 2.21, 18.186], [5.923, 2.196, 18.221], [5.975, 7.115, 18.136], [4.079, 4.761, 19.507], [4.117, 9.83, 19.651], [7.607, 5.706, 23.261], [4.107, 5.707, 23.261], [9.36, 0.528, 19.662], [9.357, 6.856, 23.682], [5.856, 9.661, 23.614], [5.823, 8.535, 19.983], [2.355, 4.414, 23.635], [5.858, 3.038, 22.167], [7.626, 8.523, 18.087], [5.887, 5.784, 19.729], [2.359, 8.577, 19.881], [0.607, 5.706, 23.26], [8.956, 4.367, 15.498], [4.105, 4.446, 21.682], [0.608, 0.45, 23.25], [2.597, 0.628, 19.534], [5.981, 2.616, 16.044], [0.768, 0.752, 17.944], [0.606, 4.448, 21.68], [5.857, 4.415, 23.635], [7.608, 4.448, 21.68], [3.157, 9.489, 15.612], [0.608, 1.925, 21.871], [9.36, 9.659, 23.615], [2.356, 6.856, 23.68], [4.373, 8.88, 17.774], [4.108, 7.17, 21.865], [0.606, 7.17, 21.863], [9.358, 8.285, 22.147], [9.353, 5.858, 19.997], [9.344, 3.3, 20.036], [2.359, 3.039, 22.167], [9.358, 1.599, 23.688], [7.607, 7.169, 21.864], [7.609, 1.924, 21.872], [0.533, 3.309, 18.106], [7.752, 6.001, 18.041], [0.583, 4.726, 19.572], [5.86, 1.599, 23.689], [2.358, 9.661, 23.615], [2.344, 3.296, 19.962], [9.376, 8.566, 20.046], [4.103, 9.695, 21.662], [8.82, 2.561, 11.929], [9.615, 1.615, 16.333], [10.42, 3.078, 14.943], [7.322, 6.461, 13.708], [3.486, 1.074, 14.11], [8.673, 9.577, 15.718], [7.642, 4.112, 12.97], [0.359, 8.707, 17.958], [6.954, 4.761, 15.219], [0.391, 6.058, 17.981], [4.0, 9.198, 13.091], [2.178, 2.733, 16.054], [2.235, 7.22, 17.966], [6.638, 9.476, 12.995], [7.649, 3.318, 18.08], [6.192, 6.773, 16.151], [10.693, 9.96, 16.101], [8.639, 9.803, 11.918], [7.177, 8.27, 14.892], [7.666, 0.998, 15.492]]}, "notes_on_the_results": {"known_limit": "Where our DFT code holds a lanthanide's 4f shell in the core, it uses pslibrary's PAW files with an added f projector. That projector was set by agreement with VASP, so a repeat in VASP isn't wholly independent. "}, "run_times": ["melt and quench of 2 cells with the learned potential PET-MAD, 64 runs (164 atoms): 2,499 to 4,549 s each on 4 vCPUs (AMD EPYC, Intel Xeon).", "r²SCAN relaxation in our DFT code, 127 runs (164 atoms): 147 to 1,082 s each on 16 vCPUs (AMD EPYC, Intel Xeon).", "HSE06 single point in our DFT code, 4 runs (164 atoms): 562 to 1,181 s each on 16 vCPUs (AMD EPYC, Intel Xeon)."]}